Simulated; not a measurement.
{"formula": "Sc4GeAs2Se", "space_group": "P2/m", "property": "orbital make-up of the electronic states", "method": {"name": "r²SCAN, with Löwdin's projections of the states", "program": "our DFT code", "known_error": "In our tests on 61 crystals, our DFT code and VASP agreed within 0.05 eV on a centre and 1 point on a share nine times in ten, but another choice of orbitals often changes a share by 10 to 60% of itself, and typically moves a centre by 0.1 eV, or by 0.3 for an early metal's d and 0.7 for a metal's p."}, "notes": ["Our DFT code projects the states on free atoms' orbitals, made orthogonal by Löwdin's method, and our own script averages over energy, so counts and shares are approximate.", "A shell's centre is the mean energy of the middle 80% of its filled states, over all its element's atoms, and its marks are the means around their 10% and 90% points. Its count includes its share of the bonds, so a formally empty shell has one too.", "Energies are from the Fermi level, and states are counted down to −17 eV. A shell may have gaps between its marks, so its centre is a mean and needn't be a level. Weight in a distant band can pull a mark far out, and the centre too.", "Densities of states are of both spins, and are converged to about 5%, except beside narrow peaks and in dips. Those at the Fermi level are averaged over about 0.1 eV, so beside a steep edge they take in its tail.", "The rest of the states lies in shells that aren't named, such as most elements' outer s, or in no orbital, as between the atoms. Most metals' empty p shells aren't projected on, so their neighbours' counts and shares take in part of that weight.", "The d shell of Sc is wide enough to take in part of the neighbours' states, so its weight in the filled states and at the Fermi level can be too high.", "These states are calculated without spin–orbit coupling, which would split Se 4p."], "values": {"filled_shells": {"Sc 3d": {"electrons_per_atom": 1.8, "centre_eV": -2.5, "lower_mark_eV": null, "upper_mark_eV": -0.7}, "Ge 4s": {"electrons_per_atom": 1.5, "centre_eV": -8.17, "lower_mark_eV": -8.5, "upper_mark_eV": -6.4}, "Ge 4p": {"electrons_per_atom": 3.4, "centre_eV": -1.63, "lower_mark_eV": -4.0, "upper_mark_eV": -0.6}, "As 4s": {"electrons_per_atom": 1.6, "centre_eV": -10.93, "lower_mark_eV": -11.4, "upper_mark_eV": -9.8}, "As 4p": {"electrons_per_atom": 4.1, "centre_eV": -2.79, "lower_mark_eV": -4.4, "upper_mark_eV": -1.5}, "Se 4p": {"electrons_per_atom": 4.8, "centre_eV": -4.34, "lower_mark_eV": -5.2, "upper_mark_eV": -2.6}}, "states_at_the_fermi_level_per_eV_per_atom": 0.15, "mean_states_per_eV_per_atom_in_ranges_from_the_fermi_level": {"−1.5 to 0 eV": 0.39, "−0.3 to 0 eV": 0.16, "0 to 0.3 eV": 0.16, "0 to 1.5 eV": 0.37}, "shares_at_the_fermi_level_percent": {"Sc 3d": 63, "Ge 4p": 19, "As 4p": 12, "Se 4p": 2, "the rest": 4}, "states_at_the_fermi_level_per_eV_per_atom_of_its_element": {"Sc 3d": 0.19, "Ge 4s": 0.001, "Ge 4p": 0.23, "As 4s": 0.001, "As 4p": 0.075, "Se 4p": 0.03}}, "structure": {"cell": {"a": 6.71, "b": 3.867, "c": 6.737, "beta": 109.24}, "sites": [["Sc", "2m", 0.2556, 0, 0.7598], ["Sc", "2n", 0.2519, 0.5, 0.2475], ["Ge", "1a", 0, 0, 0], ["As", "1e", 0.5, 0.5, 0], ["As", "1g", 0.5, 0, 0.5], ["Se", "1f", 0, 0.5, 0.5]], "relaxed_in": "r²SCAN", "starting_structure": "a calculated one from the Alexandria database"}, "ground_state": {"method": "r²SCAN", "program": "our DFT code", "energy_above_hull_meV_per_atom": 15, "magnetic_order": "none"}, "notes_on_the_results": {"notes": ["Part of Sc 3d lies far down, among the s bands, which pull its lower mark down to −7.2 eV, so that isn't given as a value.", "Within 1.5 eV of the Fermi level the density of states, per eV and atom and averaged over about 0.1 eV, is highest (0.78) at the upper end of that range. Within 1.5 eV of the Fermi level it is lowest (0.14) at −0.05 eV."]}, "run_times": {"this_property": ["Our DFT code, r²SCAN single point with density of states (8 atoms, 324 k-points, 2,057-point k-mesh for the density of states): 30 s on 16 vCPUs (AMD EPYC)."]}}